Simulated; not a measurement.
{"formula": "Fe3O(TeO3)3Cl", "space_group": "P2_1/c", "property": "relaxed structure and formation energy", "method": {"name": "r²SCAN+U (U = 2.5 eV on Fe)", "program": "dft", "known_error": "On oxides and halides with a U in our tests, it missed measured formation enthalpies by 0.03 eV per atom and volumes by 1% on average. Its competing phases and elements may have used any of our builds. Put on one zero, their energies agreed within 0.13 meV per atom in nine of ten, but about one magnetic run in fifty ended in another state."}, "notes": ["A learned potential took the relaxation's first steps, and DFT finished it. No distortion of lower symmetry was looked for, except any that an order of spins or orbitals brings, so the crystal may be unstable against one.", "The values with spin–orbit coupling rest on a further run, with no atom moved and the spins started along c. All the others leave it out.", "The hull is built from a list of measured and predicted phases of these elements, in the same method. Most of those were relaxed by a learned potential and then loosely by DFT, which in a few left the potential's cell as it was.", "The energies of the metals with a U, and of O₂, F₂ and Cl₂, each have a shift that is fitted to measured formation enthalpies.", "A label such as Fe1 counts that element's sites, in the structure's order.", "The formation energy is relative to Fe's fitted energy, trigonal Te, Cl₂'s fitted energy and O₂'s fitted energy.", "Our list of phases has no other structure of this formula, so none was compared.", "In our tests on oxides, the gap in r²SCAN with a U missed measured ones by 0.5 eV on average, and was about as often too wide as too narrow.", "r²SCAN+U can choose the wrong magnetic order, or give one to a crystal that really has none."], "structure": {"cell": {"a": 4.934, "b": 16.276, "c": 13.021, "beta": 109.78}, "sites": [["Fe", "4e", 0.1345, 0.065, 0.0938], ["Fe", "4e", 0.2072, 0.2376, 0.72], ["Fe", "4e", 0.3594, 0.0523, 0.8972], ["Te", "4e", 0.169, 0.6194, 0.2153], ["Te", "4e", 0.3677, 0.5851, 0.8003], ["Te", "4e", 0.434, 0.2468, 0.9966], ["Cl", "4e", 0.4252, 0.5884, 0.0521], ["O", "4e", 0.0106, 0.651, 0.3306], ["O", "4e", 0.0579, 0.5275, 0.6938], ["O", "4e", 0.1395, 0.6696, 0.8175], ["O", "4e", 0.15, 0.233, 0.3595], ["O", "4e", 0.2376, 0.2013, 0.5781], ["O", "4e", 0.249, 0.5269, 0.5021], ["O", "4e", 0.2682, 0.1368, 0.9952], ["O", "4e", 0.437, 0.7019, 0.2547], ["O", "4e", 0.4502, 0.5408, 0.309], ["O", "4e", 0.4625, 0.1345, 0.8003]], "relaxed_in": "r²SCAN+U (U = 2.5 eV on Fe)", "before_relaxation": {"source": "a calculated one from the Materials Project", "space_group": "P2_1/c", "cell": {"a": 5.005, "b": 16.443, "c": 13.098, "beta": 109.86}, "sites": [["Fe", "4e", 0.1388, 0.0644, 0.0939], ["Fe", "4e", 0.2082, 0.2371, 0.7201], ["Fe", "4e", 0.3549, 0.0518, 0.8968], ["Te", "4e", 0.1676, 0.6201, 0.2148], ["Te", "4e", 0.37, 0.5847, 0.8018], ["Te", "4e", 0.4364, 0.2471, 0.9977], ["Cl", "4e", 0.426, 0.5873, 0.0528], ["O", "4e", 0.0134, 0.6515, 0.3318], ["O", "4e", 0.0573, 0.5265, 0.6954], ["O", "4e", 0.1415, 0.6695, 0.8194], ["O", "4e", 0.1515, 0.2328, 0.3594], ["O", "4e", 0.2356, 0.2001, 0.5774], ["O", "4e", 0.2493, 0.5264, 0.5021], ["O", "4e", 0.268, 0.1373, 0.9947], ["O", "4e", 0.438, 0.7021, 0.2554], ["O", "4e", 0.4507, 0.5404, 0.3078], ["O", "4e", 0.4632, 0.1344, 0.8002]]}}, "values": {"formation_energy_eV_per_atom": -1.382, "energy_above_hull_meV_per_atom": 1, "band_gap_eV": 2.33, "gap_is_direct": true, "least_direct_gap_eV": 2.33, "density_g_per_cm3": 5.03, "volume_Å3_per_atom": 14.47, "magnetic_order": "antiferromagnetic", "kind_of_order_is_decided_in_this_method": true, "net_moment_μB_per_formula_unit": 0.0, "formation_energy_with_spin_orbit_eV_per_atom": -1.372, "band_gap_with_spin_orbit_eV": 2.32, "dimensions_of_bonding": 3, "is_polar": false, "nearest_neighbours_Å": {"Te–O": 1.83, "Fe–O": 1.94, "Te–Cl": 2.86}, "neighbours": {"Fe1, Fe2 and Fe3": "6 O at 1.94 to 2.15 Å [FeO₆ octahedron, uneven bonds, angles 79 to 106°]", "Te1": "4 O (1 at 1.83, 2 at 1.98 and 1 at 2.41 Å) and 1 Cl at 2.86 Å [TeO₃ trigonal pyramid]", "Te2": "3 O (1 at 1.84, 1 at 1.93 and 1 at 1.95 Å) [TeO₃ trigonal pyramid]", "Te3": "3 O (1 at 1.86, 1 at 1.89 and 1 at 1.97 Å) and 1 Cl at 2.89 Å [TeO₃ trigonal pyramid]", "Cl": "2 Te at 2.86 and 2.89 Å (101° apart)", "O1, O2, O7, O9 and O10": "2 Fe at 1.98 to 2.15 Å and 1 Te at 1.93 to 1.98 Å", "O3, O5 and O8": "1 Te at 1.83 to 1.86 Å and 1 Fe at 1.94 to 1.99 Å (Te–O–Fe 128 to 161°)", "O4": "2 Te at 1.89 and 2.41 Å and 1 Fe at 1.99 Å", "O6": "4 Fe (2 at 1.98, 1 at 2.08 and 1 at 2.11 Å)"}, "shortest_distances_of_other_pairs_Å": {"Fe–Fe": 3.08}, "lowest_mixture_of_other_formulas": [{"formula": "FeTe3O7Cl", "space_group": "P2_1/c", "share_of_atoms": 0.706, "formation_energy_eV_per_atom": -1.25, "structure_is_from": "the Materials Project"}, {"formula": "Fe2O3", "space_group": "R-3c", "share_of_atoms": 0.294, "formation_energy_eV_per_atom": -1.703, "structure_is_from": "the Materials Project"}], "energy_above_that_mixture_meV_per_atom": 1}, "notes_on_the_results": {"notes": ["Through their 6 O, Fe1 and Fe3 each share edges with 4 Fe, and corners with 2 Fe (Fe–O–Fe 122 to 150°) and 4 Te. Through its 6 O, Fe2 shares an edge with 1 Te, and corners with 2 Fe (Fe–O–Fe 122 to 126°) and 5 Te. Through its 1 Cl and 4 O, Te1 shares an edge with 1 Fe, and corners with 4 Fe and 2 Te (Te–O/Cl–Te 101 to 134°). Through its 3 O, Te2 shares corners with 5 Fe. Through its 1 Cl and 3 O, Te3 shares corners with 4 Fe and 2 Te (Te–O/Cl–Te 101 to 134°).", "The relaxed crystal is itself among the listed phases, one from the Materials Project, and the Materials Project or the COD lists a sample in its space group.", "Occupations of the d shells' natural orbitals, out of 1 for each spin, with U = 2.5 eV on Fe: Fe1, majority 1.00 × 2, 0.99 × 3 and minority 0.27, 0.23, 0.11, 0.09, 0.08; Fe2, majority 1.00, 0.99 × 3, 0.98 and minority 0.25, 0.22, 0.11, 0.10, 0.08; Fe3, majority 1.00 × 3, 0.99 × 2 and minority 0.26, 0.25, 0.10, 0.09, 0.08.", "The band gap is direct, at the zone-boundary point k = (0.5, 0, 0). The conduction bands are as low at the zone-boundary point k = (0.5, 0, −0.5), to within 0.01 eV. Here k is in the reciprocal axes of the conventional cell."]}, "run_times": {"relaxation_and_ground_state": ["The learned potential PET-OMat, first guess at the structure, which DFT may not use (68 atoms): 10 s on 4 vCPUs (AMD EPYC).", "r²SCAN+U single point, 71 runs: from 15 s (68 atoms, 8 k-points, spin-polarised, light settings) to 79 s (136 atoms, 4 k-points, spin-polarised, light settings) on 16 vCPUs (Intel Xeon), summing to 48 min.", "r²SCAN+U relaxation, 5 runs (68 atoms, spin-polarised): from 79 s (12 k-points, 7 steps) to 4.3 min (12 k-points, 8 steps) on 16 vCPUs (Intel Xeon), summing to 15 min.", "r²SCAN+U single point with band energies, 4 runs (68 atoms, spin-polarised): from 77 s (8 k-points, bands at 11 k-points) to 9.7 min (48 k-points, bands at 42 k-points) on 16 vCPUs (Intel Xeon), summing to 23 min.", "r²SCAN+U+SOC single point with band energies (68 atoms, 8 k-points, bands at 11 k-points): 4.3 min on 16 vCPUs (Intel Xeon).", "Together these used 24 vCPU-hours."]}}